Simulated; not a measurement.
{"formula": "BiCu3S3", "space_group": "P2_12_12_1", "property": "the electronic and static permittivities, Born charges and optical vibrations at Γ", "method": {"name": "the dielectric response, starting from the crystal as relaxed in HSE06+D3", "program": "our DFT code", "run_in": "HSE06+D3", "by_quantity": ["birefringence: HSE06+D3, of the electrons alone, at long wavelengths; in size", "refractive index: HSE06+D3, of the electrons alone, at long wavelengths"], "in_general": "Perturbation theory gives the electronic permittivity and, except in most magnets, the Born charges. Where it can't take the ground state's functional, another stands in. Harmonic vibrations give the ions' part. Against measurements, r²SCAN's electronic permittivity was typically 5% off (HSE06's 2%), at worst 31% high or 66% low, and the top frequency 3%. Across 120 crystals, r²SCAN's static permittivity was typically 4% off below 20, and 21% above. Our DFT code gives the electrons' response and force constants. A repeat uses VASP. Our own scripts take slopes where runs give only forces or Berry phases, impose symmetry and sum rules, find the modes, and apply Gonze and Lee's formulas.", "caveats": ["Our DFT code calculated the response to a field and the vibrations at Γ by perturbation theory in HSE06+D3, for the relaxed crystal. The force constants come from a coarser k-mesh than usual, and are corrected by the change that r²SCAN shows between the two. The field's k-mesh was a little too coarse. So the response is corrected by two thirds of the change that r²SCAN shows from that mesh to a converged one, since HSE06's electronic permittivity changed by about that share in our tests.", "Those differ slightly, which adds to the error of any difference between the runs, and can by itself fail a check."]}, "values": {"electronic_permittivity": 9.92, "static_permittivity": 17.4, "refractive_index": 3.15, "birefringence": 0.164, "lowest_optical_vibration_at_Γ_in_cm⁻¹": 28, "highest_vibration_at_Γ_without_the_longitudinal_shift_in_cm⁻¹": 367, "highest_vibration_at_Γ_with_the_longitudinal_shift_in_cm⁻¹": 367}, "structure": {"cell": {"a": 6.406, "b": 7.436, "c": 10.409}, "sites": [["Bi", "4a", 0.1026, 0.1735, 0.2565], ["Cu", "4a", -0.005, 0.5627, 0.5471], ["Cu", "4a", 0.0343, 0.2077, 0.6061], ["Cu", "4a", 0.1223, 0.3876, 0.9226], ["S", "4a", 0.1142, 0.8203, 0.427], ["S", "4a", 0.1198, 0.8277, 0.0705], ["S", "4a", 0.1438, 0.5529, 0.743]], "relaxed_in": "HSE06+D3", "starting_structure": "a measured one from the Crystallography Open Database"}, "notes_on_the_results": {"notes": ["Our DFT code calculated the response to a field and the vibrations at Γ by perturbation theory in HSE06+D3, for the relaxed crystal. The force constants come from a coarser k-mesh than usual, and are corrected by the change that r²SCAN shows between the two. The field's k-mesh was a little too coarse. So the response is corrected by two thirds of the change that r²SCAN shows from that mesh to a converged one, since HSE06's electronic permittivity changed by about that share in our tests. Uncorrected, its mean is 9.60.", "Electronic permittivity ε∞, with the ions held: 9.37 along a, 10.40 along b and 9.99 along c, with a mean of 9.92. Well below the gap and above the vibrations, the mean gives a refractive index of 3.150, and the birefringence is 0.164.", "Born charges in e, as means over directions, with their range over an element's sites: Bi +4.09, Cu +0.72 to +0.77, S −2.22 to −2.04.", "Static permittivity, with the ions free and the cell held: 14.5 along a, 21.5 along b and 16.2 along c, with a mean of 17.4. Of the 7.49 that the ions add to the mean, 1.15 comes from the vibration at 213 cm⁻¹ (kinetic energy 67% S and 31% Cu) and 0.86 from that at 65 cm⁻¹ (52% Cu, 33% Bi and 15% S). The lowest vibration that adds 0.1 or more is at 37 cm⁻¹ (93% Cu), and adds 0.18. The polar vibrations' mean frequency, weighted by what each adds and taken over inverse squares, is 84 cm⁻¹.", "Optical vibrations at Γ, without the longitudinal shift, run from 28 to 367 cm⁻¹, and number 81. The lowest one's kinetic energy is 49% Bi, 40% Cu and 11% S, and the highest one's 81% S and 19% Cu. With the field that a long polar wave brings, the polar vibrations reach 364 cm⁻¹ at most, so the highest frequency is still the 367 of one that isn't polar."]}, "run_times": {"this_calculation": ["Our DFT code, HSE06+D3 DFPT Γ-point phonons with their ground state (28 atoms, 8 k-points): 25 min on 16 vCPUs (Intel Xeon).", "Our DFT code, r²SCAN DFPT Γ-point phonons with their ground state, 2 runs (28 atoms): 52 s (8 k-points) and 2.9 min (48 k-points) on 16 vCPUs (AMD EPYC).", "Our DFT code, HSE06 single point (28 atoms, 24 k-points): 2.4 min on 16 vCPUs (Intel Xeon).", "Our DFT code, HSE06 DFPT permittivity and Born charges with their ground state (28 atoms, 24 k-points): 67 min on 32 vCPUs (Intel Xeon).", "Our DFT code, r²SCAN DFPT permittivity and Born charges with their ground state (28 atoms, 24 k-points): 9.8 min on 16 vCPUs (Intel Xeon).", "Our DFT code, r²SCAN DFPT permittivity and Born charges with their ground state (28 atoms, 48 k-points, further k-points of its own for the field's response): 5.1 min on 16 vCPUs (Intel Xeon).", "Together these used 48 vCPU-hours."]}}